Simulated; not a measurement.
{"formula": "As2S3", "space_group": "C2/m", "property": "band gap's change with temperature", "method": {"name": "the non-adiabatic theory of Allen, Heine and Cardona, with r²SCAN's electrons and harmonic phonons from displaced atoms in a supercell", "program": "VASP 6.6.1, with our DFT code for the Born charges and the electronic permittivity; UPET 0.3.1 for the learned potentials; phonopy 4.13.0 to test the phonons; and our own scripts for the force constants, the longest polar waves and Fröhlich's estimate", "known_error": "In our tests on tetrahedral group IV, III–V and II–VI semiconductors, 12 slopes near 300 K were typically 12% off measurement, mostly too gentle, and 15 zero-point shifts 40% off (most against the values in Miglio et al., arXiv:2011.12765), mostly too large in size, but other crystals may err far more: in LiH the method missed nearly all of the gap's measured fall from 0 to 300 K."}, "notes": ["Any expansion would have been doubtful here, as the learned potential that gives it has no dispersion, which layers, chains and molecules need.", "The phonons were calculated in one supercell, of 120 atoms and with one wave vector for its electrons, and interpolated to a mesh of 20×20×8, with a correction for longer polar waves.", "A broadening of the levels by 20 meV leaves the polar phonons' part of the slope unsure by about 20%, and usually too steep.", "Each shift, and each change of the cell, is from the static crystal, whose atoms are at rest. A band edge's shift is positive upward in energy. The edges' wave vectors are the ground state's, and a real or warm crystal may order its valleys otherwise. Excitons, spin–orbit coupling and the phonons' anharmonicity are left out.", "The vibrations are calculated without rVV10, in the cell that was relaxed with it.", "Fröhlich's binding, αħω, is what the field of the polar phonons alone would give a carrier at its band edge, and is only for comparison. Its mass is the square of the mean of √m over directions and over the edge's bands, a polar phonon's energy from the edge.", "A band edge's k is in the reciprocal vectors of the cell that is given."], "caution": "Some of these results are doubtful; see the notes after them.", "values": {"slope_at_300_K_meV_per_K": null, "zero_point_shift_meV": null, "shift_at_300_K_meV": null}, "structure": {"cell": {"a": 13.394, "b": 3.557, "c": 9.2, "beta": 95.42}, "sites": [["As", "4i", 0.1124, 0, 0.4292], ["As", "4i", 0.2965, 0, 0.8665], ["S", "4i", 0.139, 0, 0.9547], ["S", "4i", 0.2621, 0, 0.3308], ["S", "4i", 0.468, 0, 0.7059]], "relaxed_in": "r²SCAN+rVV10", "starting_structure": "a calculated one from the Open Quantum Materials Database"}, "ground_state": {"method": "r²SCAN+rVV10", "program": "our DFT code", "energy_above_hull_meV_per_atom": 61, "band_gap_eV": 0.96, "magnetic_order": "none"}, "notes_on_the_results": {"notes": ["No value is given.", "In r²SCAN a phonon branch is imaginary or nearly so between the wave vectors that were calculated.", "Either the crystal is close to a distortion or the interpolation fails, and harmonic averages can't be trusted.", "The run's numbers follow all the same, and may be far off.", "At a fixed lattice, zero-point motion moves the valence edge (at a point near k = (0, 0.22, 0.5)) by +50 meV and the conduction edge (at a point near k = (0.12, 0, 0.37)) by −101, and so the gap by −151.", "At 300 K these are +33, −308 and −341 meV.", "For comparison, the long-range field of polar phonons alone would bind a hole by 30 meV (α = 1.2, with ⟨√m⟩² = 0.64 electron masses), and an electron by 26 meV (α = 1, with ⟨√m⟩² = 0.45 electron masses).", "That is Fröhlich's αħω, with ε∞ = 11.8, ε₀ = 57.7 and a mean polar phonon of 26 meV.", "The phonons' mean energy is 23 meV.", "The atoms' root mean square displacements along one axis at 0 and 300 K are, in pm: S 5.8 and 14.8; As 5.0 and 15.9.", "The crystal distorts, or has imaginary modes at rest or under a slight strain, in the learned potential PET-OMAD, which relaxes the structure in place of DFT.", "The thermal expansion is left out, since in the learned potential PET-MAD, which relaxes the structure in place of DFT, the crystal doesn't keep its structure as it relaxes.", "Without the expansion there are no totals.", "At a fixed lattice, the gap changes by −0.836 meV/K near 300 K.", "None of these shifts is settled.", "Halving that mesh moves the shifts at 0 and 300 K by 20 and 60 meV, and the slope by 0.13 meV/K, so they are rough.", "Another valley lies close to the valence edge, and may shift differently.", "Another valley lies close to the conduction edge, and may shift differently.", "The valence edge's shift was taken 0.04 Å⁻¹ from it, at the nearest point that the sums' meshes hold, which makes it less sure.", "The conduction edge's shift was taken 0.09 Å⁻¹ from it, at the nearest point that the sums' meshes hold, which makes it less sure.", "Some phonons come out imaginary or next to zero from the interpolation, and the imaginary ones are left out.", "In a first supercell, of 80 atoms, a phonon branch came out imaginary or nearly so between the calculated wave vectors, so the run was repeated in one of 120 atoms, whose result this is.", "In the first supercell the gap's shifts at a fixed lattice, at 0 and 300 K, were −150 and −313 meV, with a slope of −0.745 meV/K, and may be far off.", "In VASP's runs for the vibrations, the gap between the wave vectors of the ground state's edges is 0.96 eV before any shift.", "The modes that slide, turn and bend the chains are therefore rough, and so is the slope, which they feed.", "The remaining notes are on the crystal's structure and ground state.", "The crystal lies 61 meV per atom above another structure of this formula, a measured one (COD 9008211) in space group P2_1/c, whose strongest bonds, judged by their lengths, form layers.", "At its size, the gap in r²SCAN+rVV10 is typically 20 to 40% too narrow, by our tests, and can be under half the real one."]}, "run_times": {"this_property": ["Our DFT code, r²SCAN single point (10 atoms, 108 k-points): 9 s on 4 vCPUs (Intel Xeon).", "Our DFT code, r²SCAN DFPT permittivity and Born charges with their ground state (10 atoms, 108 k-points, 525-point k-mesh for the density and further k-points of its own for the field's response): 85 s on 16 vCPUs (AMD EPYC).", "The learned potential PET-OMAD, relaxation, and quasi-harmonic phonons in supercells (10-atom unit cell): 88 s on 4 vCPUs (AMD EPYC).", "The learned potential PET-MAD, relaxation (10 atoms): 20 s on 4 vCPUs (Intel Xeon).", "Our DFT code, r²SCAN+rVV10 single point with band energies, 5 runs (10 atoms, 108 k-points): from 9 s (bands at 1 k-point) to 11 s (bands at 24 k-points) on 4 vCPUs (AMD EPYC), summing to 48 s.", "Our DFT code, r²SCAN+rVV10 single point with band energies, 2 runs (10 atoms, 108 k-points, bands at 30 k-points): 5 to 8 s each on 16 vCPUs (AMD EPYC)."]}}